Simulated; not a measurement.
{"formula": "Y2Cu12Al5", "space_group": "R-3m", "property": "Bader charges", "method": {"name": "r²SCAN, with Bader's analysis of an all-electron density by linearised augmented plane waves (LAPW), on the structure that was relaxed by PAW", "program": "The DFT code, after a first analysis in the DFT code", "known_error": "LAPW is used since a first analysis by PAW showed a very flat density between the atoms. There a small change of the density can create, remove or multiply the electrons outside the atoms, and the DFT code warns that even a small error or strain can change an atom's charge by over 1 e. We give no figure for LAPW's own error, and these values are for one functional, one volume and one k-mesh, and for its default basis. A larger basis can still change or remove a faint maximum."}, "notes": ["Sites are numbered by element in the order of the structure's list, and are given only where an element's atoms differ by 0.05 e or more.", "A Bader charge is not an oxidation state: in a salt it's usually smaller, and in an alloy it also counts how the atoms share the space.", "Our own script averages the atoms' charges, and gives any maximum of the density on a bond between two like atoms of a non-metal or metalloid to those atoms.", "Electrons between the atoms, as in an electride, count as an atom's unless the density has a maximum there."], "values": {"mean_charges_e": {"Y": 1.75, "Cu": -0.73, "Al": 1.12}, "charges_of_unlike_sites_e": {"Al1": 0.67, "Al2": 1.43}, "mean_basin_volumes_Å3": {"Y": 15.3, "Cu": 15.9, "Al": 9.6}, "electrons_outside_the_atoms_per_formula_unit": 0.39}, "structure": {"cell": {"a": 8.603, "c": 12.672}, "sites": [["Y", "6c", 0, 0, 0.3483], ["Cu", "18f", 0.294, 0, 0], ["Cu", "18h", 0.1665, 0.8335, 0.1808], ["Al", "6c", 0, 0, 0.099], ["Al", "9d", 0.5, 0, 0.5]], "relaxed_in": "r²SCAN", "starting_structure": "a calculated one from the Alexandria database"}, "ground_state": {"method": "r²SCAN", "program": "dft", "energy_above_hull_meV_per_atom": 49, "magnetic_order": "none"}, "notes_on_the_results": {"notes": ["The density has maxima away from the nuclei, whose 0.39 electrons per formula unit belong to no atom.", "The cell's one such maximum is faint: on the way to a nearby nucleus the density falls by only 0.44%. The charges of a formula unit's atoms add up to the electrons outside the atoms, and so depend on it too.", "All the electrons outside the atoms lie on bonds between two Al atoms. It's only by convention that they count as no atom's, since our script would give such a maximum between two Si atoms to those atoms.", "Without the faint maxima, the charge of one of Al's sites would be about 0.19 e lower, by a rough estimate that shares each maximum equally among its nearest atoms.", "No other run in this record confirms LAPW's figures."]}, "run_times": {"this_property": ["r²SCAN single point with Bader charges (19 atoms, 400 k-points): 50 s on 16 vCPUs (Intel Xeon).", "r²SCAN all-electron LAPW single point with Bader charges (19 atoms, 400 k-points): 8.4 min on 4 vCPUs (Intel Xeon).", "Together these used 47 vCPU-minutes."]}}